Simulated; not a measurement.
{"material": "Au(111) on B-ended HfB₂(0001) (aluminium diboride structure)", "family": "metal films on borides", "design": {"metal": "Au(111)", "substrate": "HfB2(0001):B"}, "interface": "Au(111) on B-ended HfB₂(0001) (aluminium diboride structure)", "metal_structure": "fcc", "model": "A clean film on a clean face, at 0 K. It is strained to a common cell with at least six of its atoms to a layer, and never to a smaller one or a multiple of that, even where the two lattices match, so it usually meets the face at many different sites. The work of adhesion is the work to part them, or twice the metal's surface energy if that is less. The contact angle follows from it by the Young–Dupré equation.", "method": "r²SCAN+rVV10 with PAW at 450 eV, in the DFT code. The learned potential PET-MAD searched for the face's reconstruction and the film's placing, and DFT relaxed the lowest that it found, with the ceramic's lower half held and the film's outer layers rigid. There is no dipole correction. Each material's crystal and surface energy, and an insulator's band edges, were calculated once beforehand, and aren't among this design's timed runs.", "check_against_measurements": {"summary": "The work of adhesion was compared with published wetting, mostly read at second hand (Samsonov 1973, Passerone 2006 and 2007, and others). Nearly all is of liquid drops, whose works were divided by 0.78, the median ratio of the liquids' measured tensions to the calculated surface energies. On 18 pairs, changes were 1.21 J/m² off, against 1.36 for predicting none. All 18 were calculated to wet fully, though 13 were measured at over 90°, perhaps on oxidised faces. Each value is then twice the metal's surface energy, whatever the substrate. With one disputed pair, Cu on TiB₂, the method is no better than predicting no change. The height is unchecked. Those pairs are all on TiB₂, ZrB₂ and HfB₂, so the other borides are unchecked, as are films of Sb, Bi and compounds.", "properties": {"work of adhesion": {"bar": "missed, with an error in a change of 1.21 J/m² where at most 0.45 was allowed, and 55% of signs right where 80% were needed", "least_change_taken_as_resolved": "1.3 J/m²"}}}, "work_of_adhesion_J_per_m2": 2.45, "work_to_part_J_per_m2": 2.73, "work_to_part_before_sides_relax_J_per_m2": 2.87, "work_to_part_by_PET_MAD_J_per_m2": 1.72, "contact_angle_degrees": 0, "metal_surface_energy_J_per_m2": 1.22, "ceramic_surface_energy_mean_of_both_faces_J_per_m2": 4.41, "first_layer_above_highest_ceramic_atom_angstrom": 2.15, "first_layer_to_nearest_ceramic_atom": {"Au–Hf": {"least_angstrom": 3.88, "mean_angstrom": 4.05}, "Au–B": {"least_angstrom": 2.27, "mean_angstrom": 2.32}}, "area_angstrom2": 85.0, "film_principal_strains": [0.0396, -0.0644], "angle_as_laid_between_film_shortest_in_plane_bond_and_face_shortest_repeat_degrees": 27.5, "k_mesh": [5, 2, 1], "structure_relaxed_by_PET_MAD": {"cell_angstrom": [[0.0, 5.425, 0.0], [-15.662, 0.0, 0.0], [0.0, 0.0, 29.038]], "elements": ["Hf", "Hf", "Hf", "Hf", "Hf", "Hf", "Hf", "Hf", "Hf", "Hf", "B", "B", "B", "B", "B", "B", "B", "B", "B", "B", "B", "B", "B", "B", "B", "B", "B", "B", "B", "B", "Hf", "Hf", "Hf", "Hf", "Hf", "Hf", "Hf", "Hf", "Hf", "Hf", "B", "B", "B", "B", "B", "B", "B", "B", "B", "B", "B", "B", "B", "B", "B", "B", "B", "B", "B", "B", "Hf", "Hf", "Hf", "Hf", "Hf", "Hf", "Hf", "Hf", "Hf", "Hf", "B", "B", "B", "B", "B", "B", "B", "B", "B", "B", "B", "B", "B", "B", "B", "B", "B", "B", "B", "B", "Au", "Au", "Au", "Au", "Au", "Au", "Au", "Au", "Au", "Au", "Au", "Au", "Au", "Au", "Au", "Au", "Au", "Au", "Au", "Au", "Au", "Au", "Au", "Au", "Au", "Au", "Au", "Au", "Au", "Au", "Au", "Au", "Au", "Au", "Au", "Au", "Au", "Au", "Au", "Au", "Au", "Au", "Au", "Au", "Au", "Au", "Au", "Au"], "positions_angstrom": [[-12.529, 0.0, 5.5], [-14.095, 2.713, 5.5], [-9.397, 0.0, 5.5], [-10.963, 2.713, 5.5], [-6.264, 0.0, 5.5], [-7.831, 2.713, 5.5], [-3.132, 0.0, 5.5], [-4.698, 2.713, 5.5], [-15.662, 0.0, 5.5], [-1.566, 2.713, 5.5], [-12.529, 1.808, 7.176], [-14.095, 4.521, 7.176], [-9.396, 1.808, 7.176], [-10.962, 4.521, 7.176], [-6.264, 1.808, 7.176], [-7.83, 4.521, 7.176], [-3.132, 1.808, 7.176], [-4.698, 4.521, 7.176], [-15.661, 1.808, 7.176], [-1.566, 4.521, 7.176], [-10.964, 0.905, 7.176], [-12.53, 3.617, 7.176], [-7.831, 0.905, 7.176], [-9.398, 3.617, 7.176], [-4.699, 0.905, 7.176], [-6.265, 3.617, 7.176], [-1.567, 0.905, 7.176], [-3.133, 3.617, 7.176], [-14.096, 0.905, 7.176], [-0.0, 3.617, 7.176], [-12.529, 0.0, 8.914], [-14.096, 2.713, 8.914], [-9.397, 0.0, 8.914], [-10.963, 2.713, 8.914], [-6.265, 0.0, 8.914], [-7.831, 2.713, 8.914], [-3.132, 0.0, 8.914], [-4.698, 2.713, 8.914], [0.0, 0.0, 8.914], [-1.566, 2.713, 8.914], [-12.529, 1.808, 10.659], [-14.094, 4.519, 10.658], [-9.395, 1.806, 10.658], [-10.96, 4.52, 10.66], [-6.264, 1.807, 10.66], [-7.829, 4.522, 10.662], [-3.129, 1.809, 10.66], [-4.699, 4.522, 10.66], [0.001, 1.809, 10.662], [-1.564, 4.52, 10.66], [-10.96, 0.904, 10.66], [-12.529, 3.616, 10.66], [-7.829, 0.903, 10.661], [-9.395, 3.618, 10.659], [-4.698, 0.905, 10.659], [-6.263, 3.619, 10.657], [-1.564, 0.906, 10.657], [-3.129, 3.617, 10.659], [-14.094, 0.905, 10.659], [0.002, 3.616, 10.661], [-12.532, 0.0, 12.394], [-14.093, 2.716, 12.41], [-9.396, 0.003, 12.41], [-10.957, 2.714, 12.393], [-6.262, 0.002, 12.41], [-7.828, 2.715, 12.397], [-3.126, 0.004, 12.393], [-4.701, 2.718, 12.393], [0.003, 0.002, 12.397], [-1.565, 2.715, 12.41], [-12.522, 1.808, 14.068], [-14.093, 4.525, 14.055], [-9.393, 1.811, 14.053], [-10.965, 4.52, 14.072], [-6.266, 1.818, 14.085], [-7.825, 4.511, 14.09], [-3.13, 1.807, 14.068], [-4.694, 4.518, 14.074], [-15.66, 1.799, 14.089], [-1.56, 4.534, 14.086], [-10.961, 0.908, 14.07], [-12.524, 3.622, 14.075], [-7.829, 0.914, 14.09], [-9.39, 3.606, 14.086], [-4.689, 0.906, 14.071], [-6.261, 3.615, 14.055], [-1.561, 0.904, 14.051], [-3.135, 3.619, 14.074], [-14.096, 0.896, 14.086], [0.006, 3.629, 14.092], [-3.736, 4.366, 16.202], [-4.083, 7.081, 16.191], [-6.738, 6.34, 16.225], [-8.91, 4.556, 16.213], [-6.343, 9.017, 16.32], [-9.316, 7.304, 16.313], [-11.917, 6.513, 16.187], [-14.173, 4.56, 16.32], [-11.562, 9.229, 16.206], [-14.576, 7.239, 16.224], [-1.487, 6.276, 16.311], [-1.085, 9.025, 16.216], [-2.286, 4.755, 18.691], [-2.293, 7.478, 18.698], [-4.906, 6.095, 18.677], [-7.491, 4.78, 18.715], [-4.87, 8.808, 18.729], [-7.51, 7.493, 18.735], [-10.127, 6.104, 18.698], [-12.704, 4.769, 18.731], [-10.114, 8.826, 18.691], [-12.737, 7.482, 18.676], [-15.344, 6.082, 18.733], [-15.322, 8.796, 18.713], [-0.583, 4.751, 21.171], [-0.583, 7.464, 21.171], [-3.193, 6.108, 21.171], [-5.804, 4.751, 21.171], [-3.193, 8.82, 21.171], [-5.804, 7.464, 21.171], [-8.414, 6.108, 21.171], [-11.024, 4.751, 21.171], [-8.414, 8.82, 21.171], [-11.024, 7.464, 21.171], [-13.634, 6.108, 21.171], [-13.634, 8.82, 21.171], [-4.063, 4.751, 23.538], [-4.063, 7.464, 23.538], [-6.674, 6.108, 23.538], [-9.284, 4.751, 23.538], [-6.674, 8.82, 23.538], [-9.284, 7.464, 23.538], [-11.894, 6.108, 23.538], [-14.504, 4.751, 23.538], [-11.894, 8.82, 23.538], [-14.504, 7.464, 23.538], [-1.453, 6.108, 23.538], [-1.453, 8.82, 23.538]]}, "structure_relaxed_by_DFT": {"cell_angstrom": [[0.0, 5.425, 0.0], [-15.662, 0.0, 0.0], [0.0, 0.0, 29.038]], "elements": ["Hf", "Hf", "Hf", "Hf", "Hf", "Hf", "Hf", "Hf", "Hf", "Hf", "B", "B", "B", "B", "B", "B", "B", "B", "B", "B", "B", "B", "B", "B", "B", "B", "B", "B", "B", "B", "Hf", "Hf", "Hf", "Hf", "Hf", "Hf", "Hf", "Hf", "Hf", "Hf", "B", "B", "B", "B", "B", "B", "B", "B", "B", "B", "B", "B", "B", "B", "B", "B", "B", "B", "B", "B", "Hf", "Hf", "Hf", "Hf", "Hf", "Hf", "Hf", "Hf", "Hf", "Hf", "B", "B", "B", "B", "B", "B", "B", "B", "B", "B", "B", "B", "B", "B", "B", "B", "B", "B", "B", "B", "Au", "Au", "Au", "Au", "Au", "Au", "Au", "Au", "Au", "Au", "Au", "Au", "Au", "Au", "Au", "Au", "Au", "Au", "Au", "Au", "Au", "Au", "Au", "Au", "Au", "Au", "Au", "Au", "Au", "Au", "Au", "Au", "Au", "Au", "Au", "Au", "Au", "Au", "Au", "Au", "Au", "Au", "Au", "Au", "Au", "Au", "Au", "Au"], "positions_angstrom": [[-12.529, 0.0, 5.5], [-14.095, 2.713, 5.5], [-9.397, 0.0, 5.5], [-10.963, 2.713, 5.5], [-6.264, 0.0, 5.5], [-7.831, 2.713, 5.5], [-3.132, 0.0, 5.5], [-4.698, 2.713, 5.5], [-15.662, 0.0, 5.5], [-1.566, 2.713, 5.5], [-12.529, 1.808, 7.176], [-14.095, 4.521, 7.176], [-9.396, 1.808, 7.176], [-10.962, 4.521, 7.176], [-6.264, 1.808, 7.176], [-7.83, 4.521, 7.176], [-3.132, 1.808, 7.176], [-4.698, 4.521, 7.176], [-15.661, 1.808, 7.176], [-1.566, 4.521, 7.176], [-10.964, 0.905, 7.176], [-12.53, 3.617, 7.176], [-7.831, 0.905, 7.176], [-9.398, 3.617, 7.176], [-4.699, 0.905, 7.176], [-6.265, 3.617, 7.176], [-1.567, 0.905, 7.176], [-3.133, 3.617, 7.176], [-14.096, 0.905, 7.176], [-0.0, 3.617, 7.176], [-12.529, 0.0, 8.914], [-14.096, 2.713, 8.914], [-9.397, 0.0, 8.914], [-10.963, 2.713, 8.914], [-6.265, 0.0, 8.914], [-7.831, 2.713, 8.914], [-3.132, 0.0, 8.914], [-4.698, 2.713, 8.914], [0.0, 0.0, 8.914], [-1.566, 2.713, 8.914], [-12.529, 1.808, 10.652], [-14.095, 4.519, 10.649], [-9.395, 1.807, 10.649], [-10.961, 4.521, 10.652], [-6.264, 1.807, 10.65], [-7.83, 4.522, 10.653], [-3.13, 1.808, 10.651], [-4.698, 4.521, 10.651], [0.002, 1.809, 10.654], [-1.564, 4.519, 10.65], [-10.961, 0.904, 10.651], [-12.529, 3.617, 10.651], [-7.829, 0.903, 10.654], [-9.395, 3.618, 10.65], [-4.698, 0.904, 10.652], [-6.264, 3.618, 10.649], [-1.564, 0.905, 10.649], [-3.13, 3.617, 10.652], [-14.095, 0.906, 10.65], [0.002, 3.616, 10.653], [-12.533, -0.002, 12.381], [-14.092, 2.717, 12.399], [-9.396, 0.004, 12.398], [-10.956, 2.711, 12.38], [-6.261, -0.003, 12.399], [-7.828, 2.714, 12.38], [-3.125, 0.002, 12.38], [-4.702, 2.715, 12.38], [0.003, -0.0, 12.381], [-1.565, 2.709, 12.398], [-12.518, 1.801, 14.074], [-14.095, 4.525, 14.064], [-9.39, 1.812, 14.059], [-10.969, 4.514, 14.075], [-6.267, 1.816, 14.069], [-7.83, 4.51, 14.071], [-3.134, 1.806, 14.053], [-4.69, 4.516, 14.06], [-15.656, 1.797, 14.078], [-1.558, 4.528, 14.069], [-10.964, 0.907, 14.052], [-12.521, 3.622, 14.06], [-7.824, 0.915, 14.078], [-9.389, 3.609, 14.069], [-4.687, 0.912, 14.072], [-6.264, 3.613, 14.063], [-1.559, 0.9, 14.058], [-3.138, 3.623, 14.073], [-14.097, 0.896, 14.07], [0.001, 3.627, 14.072], [-3.793, 4.399, 16.198], [-3.982, 7.114, 16.183], [-6.629, 6.25, 16.19], [-8.979, 4.63, 16.174], [-6.416, 8.942, 16.328], [-9.2, 7.364, 16.312], [-11.811, 6.442, 16.185], [-14.243, 4.633, 16.329], [-11.626, 9.157, 16.2], [-14.459, 7.327, 16.187], [-1.366, 6.213, 16.314], [-1.145, 8.949, 16.179], [-2.28, 4.751, 18.652], [-2.289, 7.474, 18.65], [-4.902, 6.072, 18.621], [-7.488, 4.778, 18.676], [-4.863, 8.786, 18.696], [-7.502, 7.49, 18.683], [-10.12, 6.104, 18.65], [-12.693, 4.794, 18.699], [-10.11, 8.827, 18.653], [-12.732, 7.508, 18.617], [-15.334, 6.086, 18.682], [-15.318, 8.799, 18.677], [-0.601, 4.751, 21.088], [-0.601, 7.464, 21.088], [-3.211, 6.108, 21.088], [-5.822, 4.751, 21.088], [-3.211, 8.82, 21.088], [-5.822, 7.464, 21.088], [-8.432, 6.108, 21.088], [-11.042, 4.751, 21.088], [-8.432, 8.82, 21.088], [-11.042, 7.464, 21.088], [-13.652, 6.108, 21.088], [-13.652, 8.82, 21.088], [-4.081, 4.751, 23.456], [-4.081, 7.464, 23.456], [-6.692, 6.108, 23.456], [-9.302, 4.751, 23.456], [-6.692, 8.82, 23.456], [-9.302, 7.464, 23.456], [-11.912, 6.108, 23.456], [-14.522, 4.751, 23.456], [-11.912, 8.82, 23.456], [-14.522, 7.464, 23.456], [-1.471, 6.108, 23.456], [-1.471, 8.82, 23.456]]}, "work_of_adhesion_is_capped": "The calculated work to part is larger than the metal's own work of cohesion, so the work of adhesion is the latter. The work to part is the interface's, and a margin of under about 0.1 J/m² doesn't settle which would break first.", "run_times": ["search of a film's placings with PET-MAD (138 atoms): 52 s on 16 vCPUs (Intel Xeon).", "r²SCAN+rVV10 relaxation of a slab, 5 runs (48 to 138 atoms): 42 to 357 s each on 16 vCPUs (AMD EPYC, Intel Xeon)."]}